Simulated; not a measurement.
{"material": "amorphous SiO₂/largely crystalline HfO₂ with an oxide layer of 75% Li and 25% Y", "family": "dipole layers between amorphous silica and largely crystalline hafnia", "design": {"dopant": "Y", "codopant": "Li", "share": 75}, "added_cations_1e14_per_cm2": {"Li": 5.44, "Y": 1.81}, "method": "Learned potentials made this structure. NEP89 quenched the two films, and PET-MAD relaxed them, and then, with every mass set to 25 u, melted the middle of the stack at 5000 K, held it at 3200 K for 4.5 ps, cooled it to 1400 K in 9 ps and then to 100 K, and relaxed it. r²SCAN at 500 eV (PAW, Γ point, dipole correction) then relaxed it for up to 12 steps, towards 0.12 eV/Å. Atoms tagged 0 stayed where the potentials put them, and those tagged 2 moved as one body. The undoped stacks' and crystalline oxides' values were calculated beforehand in the DFT code, with the same PAW files. A threshold shift is the vacuum step of a blank, which is the same stack with a layer of HfO₂, less this stack's.", "check_against_measurements": "This method missed its check: for six elements, differences between mean shifts were 0.32 V off, where 0.25 was allowed and predicting no change gives 0.44. That supports a large change's direction, and not its size. The other quantities are unchecked. No measured shift was compared for Li. Measured with Y alone, in other stacks: −0.14 V for 0.1 nm of its oxide, and −0.22 V for 0.7 nm (Zheng et al., IEEE Transactions on Electron Devices, 2022).", "limits": "There is no silicon channel, gate metal or fixed charge, and the layer was put at the interface by hand. The potentials have no explicit long-range electrostatics. PET-MAD's energies favour large dipoles more than r²SCAN's do, so it probably exaggerates differences between layers. The slab's free faces can set its gap. The melt's height is fixed by an assumed volume for each oxide, which the added thickness mostly repeats.", "note": "This is one small glass. Its step scatters from glass to glass by 0.6 to 1.2 V, depending on the layer, so only the mean of many is a prediction. A state's shares are as the DFT code divides it among the atoms, and another division would give other shares.", "zero_of_the_shifts": "The blank only adds HfO₂ to HfO₂, which should shift nothing, yet its vacuum step lies 0.26 ± 0.05 V from that of the stack with no layer, for an unknown cause. So the zero of these shifts is unsure by about that much, and those from the blank were mostly more negative than the measured ones.", "threshold_shift_of_all_cells_V": {"mean": -0.751, "standard_error": 0.082, "cells": 127, "mean_from_the_stack_with_no_layer": -0.49}, "r2SCAN": {"vacuum_step_hafnia_less_silica_eV": -0.859, "slab_gap_eV": 4.256, "highest_filled_state_shares": {"O": 0.92, "Si": 0.05, "Hf": 0.0, "Y": 0.0, "Li": 0.02}, "lowest_empty_state_shares": {"O": 0.55, "Si": 0.06, "Hf": 0.31, "Y": 0.01, "Li": 0.08}, "threshold_shift_V": 0.125, "largest_force_left_eV_per_angstrom": 0.1, "dopants": {"Li": {"effective_coordination_number": 3.01, "oxygen_bond_angstrom": 1.954, "share_of_its_oxygens_on_Si": 0.72, "share_of_its_oxygens_on_Hf": 0.56}, "Y": {"effective_coordination_number": 5.35, "oxygen_bond_angstrom": 2.254, "share_of_its_oxygens_on_Si": 0.55, "share_of_its_oxygens_on_Hf": 0.45}}, "Si_O_Si_bridges": 41, "oxygens_on_one_Si": 14, "O_O_bonds": 0}, "structure_from_the_learned_potentials": {"cell_angstrom": [10.5, 10.5, 28.0], "elements": "O O Si O O O O O O O Si O O O Si Si O O Si Si O O Si Si O O Si O Si Si O Si Si Si Si Si O Si Si O Si O Si O O O O O Si O O O O O O Si O O O O O O O Si O O Si O O O O O O Hf Hf Hf O O O Hf O O O O O Hf O O O Hf Hf Hf O O O Hf O O O O O Hf O O O O O O O Hf O O O O Hf O Hf O O Hf Hf O O O Hf O O O O O Hf O Hf Hf Hf Hf O Hf O O O Hf O Hf O O O Y Li Y O O Li Li Li O Li Li", "tags": "10100010110100101111011010000011100011111111101011110000100000100001011122112221211122111112122221211212212122121111121221112222222111121112222111111111111111", "positions_angstrom": [[8.69, 8.571, 10.193], [10.096, 2.97, 6.161], [1.047, 10.094, 11.554], [10.276, 7.886, 8.285], [8.275, 9.634, 7.641], [0.673, 5.413, 7.403], [8.498, 5.098, 10.421], [6.567, 9.819, 5.496], [1.102, 6.554, 9.883], [10.144, 0.398, 12.018], [7.968, 6.648, 6.51], [7.516, 6.81, 12.632], [10.433, 0.871, 7.706], [6.603, 4.826, 8.502], [6.252, 7.717, 12.988], [10.237, 1.318, 6.151], [3.259, 2.908, 11.174], [7.216, 5.568, 15.959], [9.548, 1.884, 12.317], [1.984, 5.315, 10.429], [8.426, 7.992, 5.654], [10.456, 2.673, 13.415], [6.679, 1.975, 11.564], [3.906, 7.888, 8.06], [3.167, 6.08, 11.292], [9.047, 0.356, 5.527], [1.273, 0.52, 8.537], [5.052, 3.951, 6.681], [8.095, 9.594, 6.028], [8.754, 8.41, 8.593], [6.532, 3.517, 10.984], [4.505, 6.972, 10.804], [3.045, 2.882, 9.576], [2.573, 0.771, 5.997], [4.541, 2.48, 7.132], [5.128, 10.182, 6.161], [0.972, 8.567, 12.03], [6.314, 6.832, 15.634], [8.114, 9.117, 14.517], [6.867, 9.203, 13.411], [6.842, 4.853, 10.111], [4.971, 7.934, 12.021], [10.287, 4.146, 14.279], [2.712, 4.459, 9.267], [1.062, 4.095, 15.278], [2.347, 10.496, 7.433], [6.848, 0.879, 10.486], [4.578, 6.407, 7.911], [9.723, 3.994, 10.159], [0.658, 4.433, 10.88], [5.768, 5.988, 10.569], [9.472, 2.587, 10.866], [7.896, 7.128, 8.079], [5.435, 1.147, 6.843], [3.135, 2.264, 6.335], [9.962, 4.317, 7.124], [7.959, 1.874, 12.718], [4.354, 2.448, 8.738], [2.32, 7.533, 7.822], [6.473, 6.124, 6.153], [8.878, 5.3, 6.4], [1.109, 0.936, 5.316], [4.123, 8.08, 9.665], [0.96, 6.769, 8.297], [9.624, 3.639, 8.57], [4.681, 8.892, 7.047], [5.628, 5.337, 7.304], [1.808, 1.96, 9.124], [3.78, 10.468, 5.237], [10.007, 5.436, 13.361], [5.303, 7.144, 16.836], [1.092, 10.145, 9.888], [5.639, 5.64, 20.752], [6.894, 2.138, 22.333], [8.456, 3.862, 17.134], [5.636, 2.407, 18.585], [8.362, 5.642, 20.939], [5.64, 2.138, 20.751], [5.602, 0.389, 22.708], [3.131, 7.581, 16.71], [5.6, 7.394, 22.708], [4.19, 7.389, 19.121], [1.622, 3.923, 18.189], [8.917, 3.837, 15.124], [0.347, 3.89, 22.7], [9.478, 7.39, 21.226], [3.282, 2.769, 14.483], [9.883, 7.447, 19.178], [6.734, 4.24, 18.22], [3.191, 0.442, 17.541], [8.587, 0.388, 17.237], [6.896, 9.136, 22.333], [8.177, 0.082, 15.21], [3.114, 2.141, 20.948], [5.642, 9.135, 20.75], [9.476, 3.89, 21.225], [0.348, 0.389, 22.701], [6.758, 7.134, 18.858], [8.364, 9.139, 20.94], [4.415, 3.925, 19.188], [9.83, 9.15, 17.015], [4.226, 7.393, 21.238], [9.761, 2.139, 17.005], [8.043, 7.388, 22.756], [2.788, 3.89, 22.76], [3.651, 5.343, 16.939], [5.6, 3.892, 22.708], [9.6, 5.575, 17.257], [8.041, 3.89, 22.752], [1.639, 9.139, 22.333], [9.65, 3.762, 19.055], [0.346, 7.39, 22.701], [1.794, 1.776, 16.797], [7.263, 1.925, 17.467], [5.266, 5.687, 18.514], [4.704, 0.434, 19.057], [0.591, 2.139, 18.574], [0.39, 5.634, 20.744], [1.822, 0.431, 19.015], [1.64, 5.638, 22.332], [6.895, 5.64, 22.333], [1.62, 7.15, 18.071], [4.385, 9.368, 17.02], [4.288, 2.228, 17.106], [9.477, 0.391, 21.227], [3.112, 9.142, 20.947], [2.788, 0.39, 22.763], [3.112, 5.642, 20.946], [0.387, 2.138, 20.746], [8.043, 0.388, 22.755], [4.228, 0.391, 21.239], [9.749, 0.389, 19.006], [2.782, 3.61, 16.321], [0.654, 9.12, 18.56], [5.592, 8.878, 18.611], [4.228, 3.892, 21.236], [2.336, 7.593, 15.001], [3.513, 1.872, 12.799], [7.449, 8.06, 15.614], [0.389, 9.135, 20.746], [8.36, 2.139, 20.939], [1.641, 2.139, 22.332], [2.786, 7.39, 22.761], [0.52, 5.561, 18.649], [9.47, 8.516, 13.95], [1.939, 9.385, 16.987], [2.288, 0.372, 12.286], [8.432, 7.444, 17.593], [0.456, 2.072, 15.507], [9.589, 7.28, 12.048], [5.478, 1.683, 12.683], [7.318, 9.584, 17.997], [2.384, 7.799, 13.177], [8.09, 5.368, 14.123], [6.862, 0.974, 14.03], [5.52, 6.959, 14.25], [0.624, 8.557, 15.324], [8.179, 10.259, 10.615]]}, "structure_after_r2SCAN": {"cell_angstrom": [10.5, 10.5, 28.0], "elements": "O O Si O O O O O O O Si O O O Si Si O O Si Si O O Si Si O O Si O Si Si O Si Si Si Si Si O Si Si O Si O Si O O O O O Si O O O O O O Si O O O O O O O Si O O Si O O O O O O Hf Hf Hf O O O Hf O O O O O Hf O O O Hf Hf Hf O O O Hf O O O O O Hf O O O O O O O Hf O O O O Hf O Hf O O Hf Hf O O O Hf O O O O O Hf O Hf Hf Hf Hf O Hf O O O Hf O Hf O O O Y Li Y O O Li Li Li O Li Li", "tags": "10100010110100101111011010000011100011111111101011110000100000100001011122112221211122111112122221211212212122121111121221112222222111121112222111111111111111", "positions_angstrom": [[8.635, 8.587, 10.184], [10.096, 2.97, 6.161], [0.908, 10.078, 11.524], [10.276, 7.886, 8.285], [8.275, 9.634, 7.641], [0.673, 5.413, 7.403], [8.431, 5.097, 10.424], [6.567, 9.819, 5.496], [1.063, 6.515, 9.872], [9.992, 0.371, 11.945], [7.968, 6.648, 6.51], [7.307, 6.809, 12.613], [10.433, 0.871, 7.706], [6.603, 4.826, 8.502], [6.037, 7.722, 12.931], [10.237, 1.318, 6.151], [3.183, 2.955, 11.16], [6.85, 5.538, 15.836], [9.369, 1.839, 12.253], [1.921, 5.261, 10.409], [8.426, 7.992, 5.654], [10.204, 2.642, 13.392], [6.496, 1.953, 11.505], [3.906, 7.888, 8.06], [3.102, 6.028, 11.264], [9.047, 0.356, 5.527], [1.273, 0.52, 8.537], [5.052, 3.951, 6.681], [8.095, 9.594, 6.028], [8.754, 8.41, 8.593], [6.434, 3.523, 10.98], [4.408, 6.945, 10.766], [3.029, 2.889, 9.555], [2.573, 0.771, 5.997], [4.541, 2.48, 7.132], [5.128, 10.182, 6.161], [0.812, 8.557, 12.019], [5.956, 6.81, 15.532], [7.829, 9.109, 14.477], [6.63, 9.21, 13.333], [6.779, 4.851, 10.116], [4.791, 7.969, 11.948], [9.965, 4.121, 14.223], [2.654, 4.445, 9.215], [0.703, 4.085, 15.258], [2.347, 10.496, 7.433], [6.618, 0.888, 10.389], [4.578, 6.407, 7.911], [9.657, 3.994, 10.159], [0.602, 4.388, 10.876], [5.69, 5.986, 10.548], [9.337, 2.588, 10.831], [7.896, 7.128, 8.079], [5.435, 1.147, 6.843], [3.135, 2.264, 6.335], [9.962, 4.317, 7.124], [7.783, 1.778, 12.624], [4.354, 2.448, 8.738], [2.32, 7.533, 7.822], [6.473, 6.124, 6.153], [8.878, 5.3, 6.4], [1.109, 0.936, 5.316], [4.068, 8.083, 9.649], [0.96, 6.769, 8.297], [9.624, 3.639, 8.57], [4.681, 8.892, 7.047], [5.628, 5.337, 7.304], [1.807, 1.948, 9.118], [3.78, 10.468, 5.237], [9.734, 5.401, 13.281], [4.926, 7.096, 16.72], [1.037, 10.13, 9.867], [5.184, 5.601, 20.644], [6.439, 2.099, 22.226], [8.047, 3.828, 17.028], [5.218, 2.375, 18.486], [7.907, 5.603, 20.831], [5.185, 2.1, 20.644], [5.147, 0.35, 22.601], [2.748, 7.532, 16.651], [5.145, 7.356, 22.6], [3.757, 7.364, 18.998], [1.209, 3.883, 18.123], [8.562, 3.816, 15.008], [-0.108, 3.852, 22.592], [9.023, 7.352, 21.119], [2.999, 2.827, 14.404], [9.459, 7.407, 19.081], [6.304, 4.212, 18.083], [2.77, 0.398, 17.447], [8.178, 0.361, 17.176], [6.441, 9.098, 22.226], [7.862, 0.08, 15.144], [2.659, 2.102, 20.84], [5.187, 9.097, 20.642], [9.022, 3.852, 21.118], [-0.107, 0.351, 22.593], [6.327, 7.114, 18.782], [7.909, 9.101, 20.832], [3.992, 3.883, 19.082], [9.415, 9.11, 16.936], [3.771, 7.354, 21.13], [9.36, 2.106, 16.9], [7.588, 7.35, 22.649], [2.334, 3.852, 22.652], [3.245, 5.33, 16.879], [5.146, 3.854, 22.601], [9.186, 5.54, 17.16], [7.586, 3.852, 22.644], [1.184, 9.1, 22.226], [9.211, 3.724, 18.944], [-0.108, 7.352, 22.593], [1.4, 1.748, 16.691], [6.86, 1.9, 17.392], [4.853, 5.648, 18.428], [4.264, 0.399, 18.959], [0.175, 2.109, 18.473], [-0.065, 5.596, 20.636], [1.392, 0.4, 18.917], [1.185, 5.599, 22.224], [6.44, 5.602, 22.226], [1.191, 7.104, 17.98], [3.979, 9.328, 16.919], [3.892, 2.18, 17.008], [9.022, 0.352, 21.12], [2.657, 9.104, 20.84], [2.333, 0.352, 22.655], [2.657, 5.603, 20.838], [-0.068, 2.1, 20.638], [7.588, 0.35, 22.647], [3.773, 0.352, 21.131], [9.32, 0.358, 18.917], [2.418, 3.577, 16.262], [0.233, 9.073, 18.465], [5.173, 8.858, 18.522], [3.773, 3.854, 21.129], [1.974, 7.532, 14.936], [3.339, 1.886, 12.776], [7.102, 8.043, 15.526], [-0.066, 9.097, 20.638], [7.905, 2.101, 20.832], [1.186, 2.101, 22.224], [2.331, 7.352, 22.653], [0.098, 5.523, 18.55], [9.211, 8.526, 13.942], [1.528, 9.334, 16.908], [2.125, 0.385, 12.264], [8.008, 7.408, 17.521], [0.072, 2.018, 15.42], [9.403, 7.304, 12.063], [5.305, 1.698, 12.648], [6.893, 9.556, 17.899], [2.214, 7.782, 13.143], [7.775, 5.35, 14.025], [6.649, 1.002, 13.957], [5.207, 6.962, 14.13], [0.3, 8.554, 15.259], [7.962, 10.264, 10.512]]}, "run_times": ["melt and quench of 2 cells with the learned potential PET-MAD, 64 runs (158 atoms): 1,985 to 5,179 s each on 4 vCPUs (AMD EPYC, Intel Xeon).", "r²SCAN relaxation, 127 runs (158 atoms): 90 to 595 s each on 16 vCPUs (AMD EPYC, Intel Xeon).", "HSE06 single point, 4 runs (158 atoms): 403 to 1,016 s each on 16 vCPUs (AMD EPYC, Intel Xeon)."]}